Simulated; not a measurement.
{"formula": "MgF2", "space_group": "P4_2/mnm", "property": "barrier to an ion's migration", "of": {"ion": "Mg", "charge": 2, "mechanism": "interstitial", "path": "the easiest"}, "method": {"name": "HSE06 in a supercell, on paths from nudged elastic bands in the learned potential PET-MAD", "program": "The DFT code, with UPET 0.3.1 and ASE 3.30 for the paths", "known_error": "In our tests on 21 barriers of charged defects in insulators, nearly all of them vacancies, HSE06 missed the measured one by 0.16 eV on average and was too low in 17, where r²SCAN missed by 0.13 eV."}, "notes": ["The barrier is the least energy, above the lowest form of one isolated interstitial, at which the hops that were found join into an endless path. The energy to make the interstitial, its binding to other defects, and zero-point motion are left out.", "The supercell has 48 atoms and repeats every 8.9 Å, with the crystal's lattice held. The interstitial is made by adding Mg²⁺, against a uniform background charge, so no polaron goes with it. The lattice is r²SCAN's, and HSE06's own could give another barrier. The potential has no notion of charge, so its own energies may be those of another charge.", "The potential's own figures and the hops' lengths come from structures that the learned potential PET-MAD relaxed and DFT didn't. The potential was trained on r²SCAN, and has no notion of charge.", "HSE06 samples the supercell's whole zone with one special k-point.", "Within one search, any second potential only recalculates the energies, with no atom moved, and its figures aren't given here.", "The search follows a limited number of forms and hops, and can miss a lower path.", "Fixed settings of the search for hops, unless a run says otherwise: BFGS relaxes the defect's forms to 0.015 eV/Å or for 150 steps, whichever comes first. Each hop is first relaxed halfway along, in up to 5 of the roomiest ways past the atoms in between. Only hops that may bear on a barrier, and a few more, get a band, by one of those ways. Another way gets one only if its middle lies below that band's top, so a lower way can be missed. A band starts with 5 to 9 images between its ends, and has springs of 1 eV/Å² and the improved tangent. FIRE moves it to 0.3 eV/Å or for 25 steps, and then, with its top image climbing and looser limits for the others, to 0.04 eV/Å or for 80 steps. A band that passes a resting place is split there. A top image that hasn't settled is then moved on its own, by BFGS. A hop is given up if its ends relax to other places, if over 0.12 eV/Å is left on its top image, or if an atom jumps over 2.2 Å between images. In a larger cell BFGS relaxes each form and saddle to 0.01 eV/Å or for 110 steps, with a saddle kept from moving along its unstable mode, or along its band if none is found. It counts as lost there if its fastest atom's distance to one of its 4 nearest neighbours changes by over 0.3 Å. Any band still running 120 minutes into the search is stopped, and so is any relaxation at 180 minutes.", "Fixed settings of the denser bands in PET-MAD: up to 12 hops that still have no saddle, and may decide the easiest path or the barrier that was asked for, get such bands from two starts, and keep the lower. Those have 7 to 35 images between their ends, whatever number the run has set, and springs of 5 eV/Å². FIRE moves them whole for up to 250 steps, and only then do their top images climb, by BFGS. They are given up 220 minutes into the search, and in this potential the search's other two limits on time are 180 minutes longer than usual.", "Fixed settings of DFT's correction of a hop: it takes up to 10 quasi-Newton steps, which start from the potential's force constants and move no atom over 0.2 Å. They end once the next is predicted to change the energy by under 0.02 eV, or 0.06 after the last that is allowed, and that change is added. A saddle whose first forces reach 0.15 eV/Å (rms) is also tested by a step off it, if any step is left. HSE06 takes its own such steps after the semilocal functional's, from that one's geometry and force constants wherever it has settled the cell.", "The remaining notes are on the crystal's structure and ground state.", "The gap of a halide in r²SCAN is typically 25 to 35% too narrow, by our tests."], "caution": "Some of these results are doubtful; see the notes after them.", "values": {"barrier_eV": 0.44, "path_crosses_the_crystal": "along c", "hops_calculated_in_DFT": [{"between": "two like interstitial sites", "length_Å": 1.52, "direction": "along c", "saddle_above_the_lowest_form_eV": 0.44}, {"between": "two like interstitial sites", "atoms_move_by_Å": [2.31, 2.31], "saddle_above_the_lowest_form_eV": 0.51}], "neighbours_of_the_moving_ion": {"at_the_limiting_saddle": "4 F at 1.87 Å, 4 more F at 2.54 Å and 4 Mg at 2.80 Å", "nearest_other_atom_there": "Mg at 3.28 Å", "nearest_F_there_had_they_not_moved": "1.84 Å"}, "by_the_learned_potential_alone": {"barrier_without_size_correction_eV": null, "energies_along_the_limiting_hop_without_size_correction_eV": [0.0, 0.09, 0.29, 0.43, 0.31, 0.1, 0.01], "limiting_hop_bows_by_Å": 0.0}}, "structure": {"cell": {"a": 4.622, "c": 3.046}, "sites": [["Mg", "2a", 0, 0, 0], ["F", "4f", 0.303, 0.303, 0]], "relaxed_in": "r²SCAN", "starting_structure": "a calculated one from the Materials Project"}, "ground_state": {"method": "r²SCAN", "program": "dft", "energy_above_hull_meV_per_atom": 0, "magnetic_order": "none"}, "notes_on_the_results": {"notes": ["As the potential relaxes it in this supercell, without DFT, the interstitial is at (0.00, 0.50, 0.00), with 6 F at 1.88 to 2.00 Å and 6 Mg at 2.70 to 2.97 Å.", "The barrier isn't corrected for the strain between the defect and its periodic copies, which is often worth 0.1 eV. The potential's correction, from a cell of 288 atoms (15.3 Å), wasn't applied, since its energies shift there against each other by up to 0.57 eV, which is more than strain would explain, so the cell's size may matter more than usual. With the larger cell's energies, the potential's own barrier would go from 0.43 to 0.04 eV. No elastic band was run there, and its forms and saddles were only relaxed again, so one of them may have turned into another.", "For comparison, r²SCAN by the DFT code puts the limiting saddle 0.45 eV above the same form of the interstitial, in the same supercell, where HSE06 has 0.44.", "On the interstitial and the saddle as r²SCAN had relaxed them, HSE06 found forces of 0.03 and 0.04 eV/Å (rms), for which the change from relaxing, under 0.02 eV, was only estimated.", "Of 26 candidate hops, the potential has a finished band for 13. The search dropped 1 of the 26 beforehand, for lying over about 5 eV halfway or for sliding to another resting place. Those with no finished band include one in which 2 atoms move, by 2.77 and 2.77 Å, whose roughly relaxed middle lies at 1.17 eV.", "HSE06's barrier was sought only for the easiest path. In the semilocal functional, the easiest path takes 0.45 eV, and joining hops into one network in all three directions takes 0.54 eV, by a calculation that rests partly on structures which only the potential relaxed.", "The potential's own barrier has no value, since the top of a hop that may decide the barrier changes from 0.51 to 0.04 eV between supercells of 48 and 288 atoms. Taken as they stand, its energies give 0.43 eV in this supercell.", "The remaining notes are on the crystal's structure and ground state.", "The crystal's relaxation began in space group Pnnm with 6 atoms in the primitive cell, and ended within 0.03 Å of the higher symmetry of space group P4_2/mnm."]}, "run_times": {"this_property": ["HSE06 single point, 4 runs: from 5 s (6 atoms, 54 k-points) to 18 s (49 atoms, 1 k-point, charged cell) on 16 vCPUs (AMD EPYC), summing to 55 s.", "r²SCAN single point, 12 runs: from 4 s (6 atoms, 54 k-points) to 10 s (49 atoms, 1 k-point, charged cell) on 4 vCPUs (AMD EPYC), summing to 1.7 min.", "The learned potential PET-MAD, relaxations and nudged elastic bands for an interstitial's hops, then single points of the smaller cell in PET-OMat (49 atoms, at least 13 paths, minima and saddles relaxed again with 289 atoms): 2.3 h on 16 vCPUs (AMD EPYC).", "The learned potential PET-MAD, finite-difference Hessian to precondition DFT's steps, 3 runs (49 atoms): 43 to 45 s each on 4 vCPUs (AMD EPYC), summing to 2.2 min.", "Together these used 37 vCPU-hours."]}}